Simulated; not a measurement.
{"series": "CCH2CHC* + O* → CCHCHC* + OH*, on the clean faces of conductors", "what_changes": "the face", "about": "These values are gathered from the members' own records, and the series may have further members that aren't given here. A pair of members is compared in the methods that have both. The methods disagree on it if two put it in opposite orders, each by more than any stated margin, and it's otherwise too close to tell if one is within that margin. Signs are counted likewise. A percentage is null where the mean size is within the margin. Agreement between methods doesn't show that they're right.", "quantities": [{"quantity": "the reaction's energy, in eV", "methods_and_checks": ["Plane-wave PAW DFT. rev-vdW-DF2 made the structures and vibrations, from starts that learned potentials proposed, and r²SCAN+rVV10, optB88-vdW and RPBE are single points on those structures. optB88-vdW is close kin to rev-vdW-DF2, so their agreement shows little, and RPBE has no dispersion, so it binds large fragments too weakly. A star marks what is adsorbed. Each fragment is alone in its cell on a clean face, where a film that grows is crowded and rough. Energies are electronic, with no zero-point energy unless they say so. Against 9 binding energies of H, O and small molecules on Ru, Rh and Ir, derived from measurements, the mean absolute error was 0.33 eV (29% of the mean size) in rev-vdW-DF2, 0.49 (43%) in r²SCAN+rVV10, 0.33 (29%) in optB88-vdW and 0.29 (25%) in RPBE. In rev-vdW-DF2, all of them were too strong. RPBE's error is mostly that of NH₃ and two alkanes, which it binds too weakly or not at all. In rev-vdW-DF2, 7 differences between them of over 0.2 eV (0.61 on average) were 25% off, and 100% had the right sign. So rev-vdW-DF2 missed our pass mark (0.2 eV and 25%, with differences under 50% off and 85% right in sign). Trends between faces are barely tested. No measured case had a halogen, a precursor or a large ligand, or was on Mo or a compound."], "members": [{"member": "Ir(111)", "rev-vdW-DF2": 0.12, "r²SCAN+rVV10": 0.06, "optB88-vdW": 0.17, "RPBE": 0.18}, {"member": "Ir(211)", "rev-vdW-DF2": 0.01, "r²SCAN+rVV10": -0.04, "optB88-vdW": 0.11, "RPBE": 0.09}, {"member": "Rh(211)", "rev-vdW-DF2": -0.45, "r²SCAN+rVV10": -0.54, "optB88-vdW": -0.39, "RPBE": -0.33}, {"member": "Ru(0001)", "rev-vdW-DF2": 0.32, "r²SCAN+rVV10": 0.34, "optB88-vdW": 0.37, "RPBE": 0.38}], "agreement": {"margin": 0.05, "all methods but RPBE": {"on_each_member's_sign": {"agree": 3, "disagree": 0, "too_close_to_tell": 1}, "on_each_pair's_order": {"agree": 6, "disagree": 0}}, "all methods": {"on_each_member's_sign": {"agree": 3, "disagree": 0, "too_close_to_tell": 1}, "on_each_pair's_order": {"agree": 6, "disagree": 0}}, "r²SCAN+rVV10 against rev-vdW-DF2": {"on_each_member's_sign": {"agree": 3, "disagree": 0, "too_close_to_tell": 1}, "on_each_pair's_order": {"agree": 6, "disagree": 0}, "mean_difference": -0.045, "mean_absolute_difference_as_percent_of_the_mean_size": 24.4, "mean_absolute_difference_in_changes_between_members_as_percent_of_their_mean_size": 14.0}, "optB88-vdW against rev-vdW-DF2": {"on_each_member's_sign": {"agree": 3, "disagree": 0, "too_close_to_tell": 1}, "on_each_pair's_order": {"agree": 6, "disagree": 0}, "mean_difference": 0.065, "mean_absolute_difference_as_percent_of_the_mean_size": 28.9, "mean_absolute_difference_in_changes_between_members_as_percent_of_their_mean_size": 6.6}, "RPBE against rev-vdW-DF2": {"on_each_member's_sign": {"agree": 3, "disagree": 0, "too_close_to_tell": 1}, "on_each_pair's_order": {"agree": 6, "disagree": 0}, "mean_difference": 0.08, "mean_absolute_difference_as_percent_of_the_mean_size": 35.6, "mean_absolute_difference_in_changes_between_members_as_percent_of_their_mean_size": 8.3}}}, {"quantity": "the barrier, as the rise from the reactants to the highest of them, the top and the products, in eV", "methods_and_checks": ["Plane-wave PAW DFT. rev-vdW-DF2 made the structures and vibrations, from starts that learned potentials proposed, and r²SCAN+rVV10, optB88-vdW and RPBE are single points on those structures. optB88-vdW is close kin to rev-vdW-DF2, so their agreement shows little, and RPBE has no dispersion, so it binds large fragments too weakly. A star marks what is adsorbed. Each fragment is alone in its cell on a clean face, where a film that grows is crowded and rough. Energies are electronic, with no zero-point energy unless they say so. Against 15 barriers of small molecules on Ru, Rh, Ir and NiAl, derived from measurements (three are those of functionals that match molecular beams, one of them RPBE), the mean absolute error was 0.41 eV (46% of the mean size) in rev-vdW-DF2, 0.50 (55%) in r²SCAN+rVV10, 0.35 (39%) in optB88-vdW and 0.16 (18%) in RPBE. On average rev-vdW-DF2 put the 7 from the gas 0.56 eV (77%) too low, the 5 splittings on the surface 0.29 eV (31%) too low and the 3 recombinations 0.28 eV (22%) too high. In rev-vdW-DF2, 29 differences between them of over 0.2 eV (0.87 on average) were 58% off, and 86% had the right sign. So rev-vdW-DF2 missed our pass mark (0.2 eV and 25%, with differences under 50% off and 85% right in sign). RPBE met it. Trends between faces are barely tested. No measured case had a halogen, a precursor or a large ligand, or was on Mo or a silicide."], "members": [{"member": "Ir(111)", "rev-vdW-DF2": 1.51, "r²SCAN+rVV10": 1.64, "optB88-vdW": 1.52, "RPBE": 1.58}, {"member": "Ir(211)", "rev-vdW-DF2": 1.23, "r²SCAN+rVV10": 1.26, "optB88-vdW": 1.33, "RPBE": 1.54}, {"member": "Rh(211)", "rev-vdW-DF2": 0.89, "r²SCAN+rVV10": 0.93, "optB88-vdW": 0.92, "RPBE": 1.04}, {"member": "Ru(0001)", "rev-vdW-DF2": 1.58, "r²SCAN+rVV10": 1.75, "optB88-vdW": 1.66, "RPBE": 1.65}], "agreement": {"margin": 0.05, "all methods but RPBE": {"on_each_member's_sign": {"agree": 4, "disagree": 0}, "on_each_pair's_order": {"agree": 6, "disagree": 0}}, "all methods": {"on_each_member's_sign": {"agree": 4, "disagree": 0}, "on_each_pair's_order": {"agree": 5, "disagree": 0, "too_close_to_tell": 1}}, "r²SCAN+rVV10 against rev-vdW-DF2": {"on_each_member's_sign": {"agree": 4, "disagree": 0}, "on_each_pair's_order": {"agree": 6, "disagree": 0}, "mean_difference": 0.0925, "mean_absolute_difference_as_percent_of_the_mean_size": 7.1, "mean_absolute_difference_in_changes_between_members_as_percent_of_their_mean_size": 21.7}, "optB88-vdW against rev-vdW-DF2": {"on_each_member's_sign": {"agree": 4, "disagree": 0}, "on_each_pair's_order": {"agree": 6, "disagree": 0}, "mean_difference": 0.055, "mean_absolute_difference_as_percent_of_the_mean_size": 4.2, "mean_absolute_difference_in_changes_between_members_as_percent_of_their_mean_size": 13.6}, "RPBE against rev-vdW-DF2": {"on_each_member's_sign": {"agree": 4, "disagree": 0}, "on_each_pair's_order": {"agree": 5, "disagree": 0, "too_close_to_tell": 1}, "mean_difference": 0.15, "mean_absolute_difference_as_percent_of_the_mean_size": 11.5, "mean_absolute_difference_in_changes_between_members_as_percent_of_their_mean_size": 34.0}}}]}